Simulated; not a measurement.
{"formula": "Cd2Re2O7", "space_group": "Fd-3m", "property": "sound speeds, the Debye temperature, and rough estimates of the thermal conductivity", "method": {"name": "Christoffel's equation for sound, starting from the crystal as relaxed in vdW-DF3-opt2", "program": "VASP 6.6.1 for the ground state", "in_general": "The elastic constants, from strained cells in the ground state's own method, give the speeds and the Debye temperature. Cahill's model gives the conductivity of a glass, and Slack's formula a rough one for the crystal, with no scattering calculated and the anharmonicity guessed from Poisson's ratio. In our test on 51 measured crystals, with r²SCAN's elastic constants, Slack's was typically off by a factor of 2.6, either way. The ground state's own program gives the stresses. Our own scripts fit the elastic constants to them, and apply the published formulas.", "caveats": ["The ground state's runs didn't search the filling of the open d or f shell, so a state of lower energy, perhaps with a gap, may have been missed."]}, "values": {"longitudinal_sound_speed_of_a_polycrystal_in_km/s": null, "shear_sound_speed_of_a_polycrystal_in_km/s": null, "Debye_mean_of_the_sound_speeds_in_km/s": null, "highest_sound_speed_in_any_direction_in_km/s": null, "lowest_sound_speed_in_any_direction_in_km/s": null, "acoustic_impedance_of_a_polycrystal_in_MRayl": null, "Debye_temperature_from_the_elastic_constants_in_K": null, "least_lattice_thermal_conductivity_at_300_K_by_Cahill's_model_in_W/(m_K)": null, "lattice_thermal_conductivity_at_300_K_by_Slack's_formula_in_W/(m_K)": null}, "structure": {"origin_choice": 2, "cell": {"a": 10.275}, "sites": [["Cd", "16c", 0, 0, 0], ["Re", "16d", 0.5, 0.5, 0.5], ["O", "8a", 0.125, 0.125, 0.125], ["O", "48f", 0.435, 0.125, 0.125]], "relaxed_in": "vdW-DF3-opt2", "starting_structure": "a measured one from the Crystallography Open Database"}, "notes_on_the_results": {"notes": ["Sound, from the elastic constants by VASP's vdW-DF3-opt2: not settled. This state's structure is not its own minimum, so it has no elastic constants."]}}